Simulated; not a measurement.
{"formula": "K3Ge(OH)S3·H2O", "space_group": "P-1", "property": "point defect", "of": {"defect": "K vacancy", "site": ["K", "2i", 0.2524, 0.7367, 0.4432]}, "method": {"name": "HSE06 supercell at one k-point, with the atoms held where r²SCAN left them after a search in PBEsol, and corrected for its size", "program": "VASP 6.6.1, with our DFT code for the band gap and the permittivities, and pydefect 0.10.1 for the correction", "known_error": "This sort of defect wasn't checked systematically, but donors' levels deeper than 0.1 eV were 0.3 eV from measured ones on average, and anion vacancies' 0.5 eV; it binds localised holes less deeply than our study in r²SCAN, by up to 2 eV in the widest gaps."}, "notes": ["The remaining notes are on the crystal's structure and ground state.", "The gap in r²SCAN is typically 20 to 30% too narrow, by our tests."], "caution": "Some of these results are doubtful; see the notes after them.", "values": {"host_band_gap_eV": 4.28, "stable_charges": [0, -1], "further_charges_may_be_stable": true, "transition_levels": [{"charges": "0/-1", "above_valence_band_eV": null, "below_conduction_band_eV": null}]}, "structure": {"cell": {"a": 6.683, "b": 7.471, "c": 10.013, "alpha": 87.54, "beta": 82.14, "gamma": 69.63}, "sites": [["K", "2i", 0.1111, 0.3785, 0.2272], ["K", "2i", 0.2524, 0.7367, 0.4432], ["K", "2i", 0.2597, 0.8573, 0.0594], ["Ge", "2i", 0.3062, 0.1111, 0.7253], ["O", "2i", 0.3997, 0.0032, 0.2915], ["O", "2i", 0.4577, 0.5071, 0.2101], ["H", "2i", 0.3556, 0.0796, 0.3751], ["H", "2i", 0.4365, 0.4328, 0.8279], ["H", "2i", 0.4462, 0.6199, 0.7652], ["S", "2i", 0.1645, 0.8863, 0.7432], ["S", "2i", 0.2293, 0.2967, 0.5506], ["S", "2i", 0.2292, 0.271, 0.9148]], "relaxed_in": "r²SCAN", "starting_structure": "a calculated one from the Materials Project"}, "ground_state": {"method": "r²SCAN", "program": "our DFT code", "energy_above_hull_meV_per_atom": 0, "magnetic_order": "none"}, "notes_on_the_results": {"notes": ["Charges from +1 to −1 were calculated, in a supercell of 72 atoms whose images lie 11.6 Å apart. There, at one mean-value k-point, away from Γ, VASP relaxed seven defect structures with PBEsol, and then, with r²SCAN, the best at each charge that the defect held. A relaxation stops, often at its first step in the second functional, once it is predicted to gain under 4 meV more in the first or 8 meV in the second, and that gain is counted. One that runs out of steps may have up to 50 meV left. The size correction (after Kumagai and Oba) uses a static permittivity of 6.3 to 11.6 by axis. Of three sites it is on the one that is lowest at a charge of −1, by 0.04 and 0.17 eV in PBEsol. Its other charges were started only there, and on another site its levels may differ.", "VASP then ran HSE06 on two of the defect's structures and on the perfect cell, with the atoms held. Those are the states that were stable in r²SCAN or might become so, and the hybrid hasn't tested any other charge. The valence-band top is the perfect cell's highest level, moved by r²SCAN's step from its k-point to the true top, and the gap of 4.3 eV is HSE06's by our DFT code.", "As the Fermi level rises through the gap, the defect's charge goes from 0 to −1. (0/−1) isn't settled: at a charge of 0, the study in r²SCAN, with self-interaction taken out, traps its hole, and the hybrid binds it less than that study does, and by under 0.6 eV if at all, on a structure from that study. It isn't known whether the defect can turn positive.", "Counting from the valence-band top, the study from r²SCAN's energies, in the same gap, has (0/−1) at 1.14 eV. That study's energy at a charge of 0 isn't plain r²SCAN's, whose self-interaction tends to spread a carrier. The trapped hole's energy is taken from its orbital, as calculated in the same structure without that carrier.", "At a charge of −1, its 2 nearest O (at first 2.82 to 2.85 Å away) move by up to 0.5 Å outwards, its 3 nearest H (at first 2.91 to 3.33 Å away) move by up to 0.3 Å outwards and 0.2 Å inwards, and its 3 nearest S (at first 3.16 to 3.39 Å away) move about 0.1 Å outwards.", "With self-interaction taken out, the study in r²SCAN traps a hole 1.14 eV from the valence-band top, at a charge of 0. Methods can differ by half an eV or more on such a carrier, even on one structure.", "These further numbers aren't settled. A state at a charge of 0 isn't counted, since a carrier is bound less than in r²SCAN with its self-interaction taken out. If it is counted, then by HSE06's own states, at 0 and −1, (0/−1) lies 0.41 eV above the valence-band top.", "No starting structure put a second hole into the first one's distortion, so a state with two may lie lower than any here, which would deepen its level or add one.", "HSE06 often makes so wide a gap too narrow, by a few tenths of an eV or, in the widest, by over 2 eV, so levels may lie further from one edge or both than is given, and one just inside the true gap may be missed."]}, "run_times": {"this_property": ["Our DFT code, r²SCAN single point (24 atoms, 24 k-points): 13 s on 4 vCPUs (Intel Xeon).", "Our DFT code, HSE06 single point (24 atoms, 12 k-points): 52 s on 16 vCPUs (AMD EPYC).", "Our DFT code, r²SCAN single point with band energies (24 atoms, 48 k-points, bands at 4 k-points): 10 s on 16 vCPUs (Intel Xeon).", "Our DFT code, r²SCAN DFPT Γ-point phonons, permittivity and Born charges with their ground state (24 atoms, 24 k-points, further k-points of its own for the field's response): 80 s on 16 vCPUs (Intel Xeon).", "pydefect, finite-size charge corrections, 19 runs: 2 to 3 s each on 4 vCPUs (AMD EPYC), summing to 45 s.", "Its runs, timed or not, include those on the perfect crystal, and the semilocal search for the defect's structures."]}}